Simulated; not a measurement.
{"formula": "Ti3PdIn4", "space_group": "P4/mmm", "property": "magnetic ground state among collinear orders", "method": {"name": "r²SCAN", "program": "dft", "known_error": "On metals with no moment on V to Ni or in an f shell in our tests, it told rightly whether a magnet has a net moment or is an antiferromagnet in 4 of 7, gave moments to 7 of 18 that have no magnetic order, and made weak magnets' moments several times too large. Its competing phases and elements may have used any of our builds. Put on one zero, their energies agreed within 0.13 meV per atom in nine of ten, but about one magnetic run in fifty ended in another state."}, "notes": ["The moments are spins alone, and a site's is that within a sphere whose radius is about 0.4 of its atom's shortest bond.", "A label such as Ti1 counts that element's sites, in the structure's order.", "r²SCAN can give a metal moments that are too large, or that the real one lacks, and can choose the wrong order."], "caution": "Some of these results are doubtful; see the notes after them.", "values": {"magnetic_order": "antiferromagnetic", "kind_of_order_is_decided_in_this_method": true, "net_moment_μB_per_formula_unit": 0.0, "site_moments_μB": {"Ti1": [0.82, -0.82], "Ti2": [0.7, -0.7]}, "list_of_orders": [{"order": "the ground state's order (spins opposed in all of the Ti1–Ti1 pairs at 3.03 Å, all of the Ti1–Ti2 pairs at 4.21 Å and all of the Ti2–Ti2 pairs at 7.78 Å)", "energy_meV_per_magnetic_atom": -9.2}, {"order": "spins opposed in all of the Ti1–Ti1 pairs at 3.03 Å, all of the Ti1–Ti2 pairs at 4.21 Å and none of the Ti2–Ti2 pairs at 7.78 Å (0.6 μB on Ti)", "energy_meV_per_magnetic_atom": -7.1}, {"order": "spins opposed in all of the Ti1–Ti1 pairs at 3.03 Å, none of the Ti1–Ti2 pairs at 4.21 Å and all of the Ti2–Ti2 pairs at 7.78 Å (0.4 μB on Ti)", "energy_meV_per_magnetic_atom": -3.3}, {"order": "spins opposed in none of the Ti1–Ti1 pairs at 3.03 Å, all of the Ti1–Ti2 pairs at 4.21 Å and none of the Ti2–Ti2 pairs at 7.78 Å (0.2 μB on Ti)", "energy_meV_per_magnetic_atom": 0}]}, "structure": {"cell": {"a": 3.04, "c": 16.239}, "sites": [["Ti", "1a", 0, 0, 0], ["Ti", "2g", 0, 0, 0.2605], ["Pd", "1b", 0, 0, 0.5], ["In", "2h", 0.5, 0.5, 0.1299], ["In", "2h", 0.5, 0.5, 0.387]], "relaxed_in": "r²SCAN", "starting_structure": "a calculated one from the Alexandria database"}, "ground_state": {"method": "r²SCAN", "program": "dft", "energy_above_hull_meV_per_atom": 27}, "notes_on_the_results": {"notes": ["By their coarse meshes of k-points, the list's energies can be several meV off.", "Spins are opposed in all of the Ti1–Ti1 pairs at 3.04 Å and in all of the Ti2–Ti2 pairs at 3.04 Å.", "This is the lowest state found from 14 collinear starts. The list's distances and energies, per Ti, are from rougher runs with fewer k-points, on the structure relaxed from parallel spins. With the two compared states relaxed and with the full k-points, this state lies 5.8 meV per Ti below parallel spins. The list leaves out further states, from −2.7 up."]}}